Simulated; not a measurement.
{"material": "MoSi₂N₄ on WTeSe", "family": "stacked monolayers of unlike semiconductors", "design": {"first": "WTeSe", "second": "MoSi2N4"}, "what": "The band offsets of one monolayer on another. The barrier for an electron is the second sheet's conduction edge less the first's, and for a hole the first's valence edge less the second's. Where a sheet's two faces are of different elements, the one named last faces the other sheet. A polar sheet's free structure may be given either way up. No sheet's stability was tested. Structures are Cartesian, in Å.", "method": "Each free sheet is relaxed in r²SCAN+rVV10 within its structure type, after a rough relaxation in PBEsol. Its band edges against the vacuum are HSE06's, with r²SCAN's shift by spin–orbit coupling. A slightly strained common cell, relaxed in r²SCAN+rVV10, adds the dipole that joining makes. It stands for a twisted or incommensurate stack, on which the spacing and binding depend. The sheets' mixing of states and screening of each other are left out, as are excitons, and an alloy is one ordered cell. All is in VASP, without spin polarisation.", "check_against_measurements": {"summary": "No barrier for electrons was scored against a measurement in this family. Five between dichalcogenides of Mo, W or Pt were missed by 0.07 eV on average (Baranowski 2017, Li 2021, Catanzaro 2023, Zhao 2024, Zhang 2025). The one that was found for another sheet, from MoS₂ into BN, is converted from two measurements for holes that disagree (Xing 2020, Huberich 2026), and the calculation is 1.3 eV under their mean. The barrier for holes failed its check, mostly through doubtful measurements that it missed by up to 2.8 eV, as from WSe₂ into SnS₂ (Zribi 2019). It was 0.4 to 0.5 eV too small into BN from three dichalcogenides (Ulstrup 2019, Sushko 2020, Magorrian 2022), and 0.4 too large from MoSe₂ into PbI₂ (Xiao 2020). From WS₂ into GaS it is 0.97 eV, against 0.58 for stoichiometric GaS and 0.92 for a sulphur-poor film (Lu 2021). The least change below is a guess from those misses. No binding energy was checked.", "properties": {"barrier for electrons": {"bar": "unchecked", "least_change_taken_as_resolved": "0.6 eV"}}, "failed": {"barrier for holes": "an error in a change of 1.12 eV, against a bar of 0.35 and 1.07 for predicting no change, mostly through three doubtful measurements among nine"}}, "caution": "Some of these results are doubtful; see the notes after them.", "first": {"name": "WTeSe", "formula": "WTeSe", "structure_type": "trigonal prisms, like MoS₂", "edges_against_the_facing_vacuum_eV": {"r2SCAN": {"valence": -5.487, "conduction": -4.011}, "HSE06": {"valence": -5.675, "conduction": -3.876}, "HSE06_with_spin_orbit_shift": {"valence": -5.42, "conduction": -3.926}}, "edges_in_this_cell's_zone": ["K", "K"], "gap_eV": 1.493, "least_direct_gap_eV": 1.493, "vacuum_rise_from_far_to_facing_side_eV": 0.772, "before_relaxing": {"symbols": ["Se", "W", "Te"], "cell": [[3.3667, 0.0, 0.0], [-1.68335, 2.915648, 0.0], [0.0, 0.0, 17.626594]], "positions": [[-0.0, 1.943765, 7.0], [0.0, 0.0, 8.681272], [-0.0, 1.943765, 10.626594]]}, "relaxed": {"symbols": ["Se", "W", "Te"], "cell": [[3.420132, 0.0, 0.0], [-1.710066, 2.961921, 0.0], [0.0, 0.0, 17.471381]], "positions": [[-0.0, 1.974614, 7.0], [-0.0, 0.0, 8.614194], [-0.0, 1.974614, 10.471381]]}}, "second": {"name": "MoSi2N4", "formula": "MoSi2N4", "structure_type": "seven planes, like MoSi₂N₄", "edges_against_the_facing_vacuum_eV": {"r2SCAN": {"valence": -5.444, "conduction": -3.516}, "HSE06": {"valence": -5.892, "conduction": -3.493}, "HSE06_with_spin_orbit_shift": {"valence": -5.893, "conduction": -3.497}}, "edges_in_this_cell's_zone": ["Γ", "K"], "gap_eV": 2.396, "least_direct_gap_eV": 2.538, "vacuum_rise_from_far_to_facing_side_eV": -0.0, "before_relaxing": {"symbols": ["N", "Si", "N", "Mo", "N", "Si", "N"], "cell": [[2.9484, 0.0, 0.0], [-1.4742, 2.553389, 0.0], [0.0, 0.0, 21.283563]], "positions": [[1.4742, 0.85113, 7.0], [0.0, 1.70226, 7.643982], [0.0, 1.70226, 9.463982], [0.0, 0.0, 10.641782], [0.0, 1.70226, 11.819581], [0.0, 1.70226, 13.639581], [1.4742, 0.85113, 14.283563]]}, "relaxed": {"symbols": ["N", "Si", "N", "Mo", "N", "Si", "N"], "cell": [[2.891217, 0.0, 0.0], [-1.445609, 2.503867, 0.0], [0.0, 0.0, 20.957404]], "positions": [[1.445609, 0.834622, 7.0], [0.0, 1.669245, 7.495911], [0.0, 1.669245, 9.231317], [0.0, -0.0, 10.478702], [0.0, 1.669245, 11.726088], [0.0, 1.669245, 13.461494], [1.445609, 0.834622, 13.957404]]}}, "alignment": "type I, with both carriers lowest in WTeSe", "barriers_from_first_into_second_eV": {"electron": 0.294, "hole": 0.609}, "stack": {"principal_strains": [[-0.0119, -0.0119], [0.0123, 0.0123]], "spacing_A": 3.424, "rigid_binding_meV_per_A2": 19.37, "rise_of_second_sheet_by_the_dipole_eV": -0.136, "before_relaxing": {"symbols": ["Se", "W", "Te", "Se", "W", "Te", "Se", "W", "Te", "N", "Si", "N", "Mo", "N", "Si", "N", "N", "Si", "N", "Mo", "N", "Si", "N", "N", "Si", "N", "Mo", "N", "Si", "N", "N", "Si", "N", "Mo", "N", "Si", "N"], "cell": [[5.853565, 0.0, 0.0], [-2.926782, 5.069336, 0.0], [0.0, 0.0, 27.560785]], "positions": [[1.951189, 3.379557, 10.471381], [0.0, 3.379557, 8.857187], [1.951189, 3.379557, 7.0], [1.951188, 0.0, 10.471381], [0.0, 0.0, 8.857187], [1.951188, 0.0, 7.0], [-0.975594, 1.689779, 10.471381], [2.926783, 1.689779, 8.857187], [-0.975594, 1.689779, 7.0], [4.700173, 1.014889, 20.560785], [0.31, 1.859778, 20.064874], [0.31, 1.859778, 18.329468], [-1.153391, 2.704668, 17.082083], [0.31, 1.859778, 15.834697], [0.31, 1.859778, 14.099291], [4.700173, 1.014889, 13.603381], [1.773391, 1.014889, 20.560785], [3.236783, 1.859778, 20.064874], [3.236783, 1.859778, 18.329468], [1.773392, 2.704668, 17.082083], [3.236783, 1.859778, 15.834697], [3.236783, 1.859778, 14.099291], [1.773391, 1.014889, 13.603381], [3.236782, 3.549557, 20.560785], [-1.153391, 4.394446, 20.064874], [-1.153391, 4.394446, 18.329468], [0.31, 0.17, 17.082083], [-1.153391, 4.394446, 15.834697], [-1.153391, 4.394446, 14.099291], [3.236782, 3.549557, 13.603381], [0.31, 3.549557, 20.560785], [1.773392, 4.394446, 20.064874], [1.773392, 4.394446, 18.329468], [3.236782, 0.17, 17.082083], [1.773392, 4.394446, 15.834697], [1.773392, 4.394446, 14.099291], [0.31, 3.549557, 13.603381]]}, "relaxed": {"symbols": ["Se", "W", "Te", "Se", "W", "Te", "Se", "W", "Te", "N", "Si", "N", "Mo", "N", "Si", "N", "N", "Si", "N", "Mo", "N", "Si", "N", "N", "Si", "N", "Mo", "N", "Si", "N", "N", "Si", "N", "Mo", "N", "Si", "N"], "cell": [[5.853565, 0.0, 0.0], [-2.926782, 5.069336, 0.0], [0.0, 0.0, 27.853998]], "positions": [[1.947938, 3.379851, 10.507433], [-0.000318, 3.379869, 8.873233], [1.951404, 3.379636, 7.000238], [1.951884, -0.003758, 10.506268], [-0.000807, -7.6e-05, 8.875956], [1.950609, 0.000674, 7.000342], [-0.973968, 1.693741, 10.504648], [2.926142, 1.690355, 8.876224], [-0.976246, 1.68949, 7.0], [4.700398, 1.014797, 20.853998], [0.310489, 1.859642, 20.368849], [0.309727, 1.859852, 18.630322], [-1.153565, 2.704988, 17.390649], [0.309352, 1.860246, 16.15004], [0.309887, 1.859639, 14.410738], [4.699791, 1.012245, 13.933286], [1.773607, 1.014808, 20.85388], [3.237332, 1.859648, 20.368874], [3.236631, 1.859866, 18.630396], [1.773177, 2.704689, 17.390916], [3.2364, 1.860195, 16.15047], [3.237625, 1.859667, 14.411348], [1.773394, 1.017405, 13.9304], [3.237044, 3.549483, 20.853774], [-1.15288, 4.394384, 20.36881], [-1.153577, 4.394616, 18.630168], [0.309827, 0.170046, 17.390324], [-1.153494, 4.394806, 16.149071], [-1.152448, 4.39521, 14.408983], [3.238978, 3.549299, 13.928485], [0.31022, 3.549478, 20.853809], [1.773913, 4.394415, 20.368835], [1.773217, 4.394525, 18.630258], [3.236694, 0.170039, 17.390469], [1.772994, 4.393362, 16.149617], [1.774104, 4.392756, 14.41003], [0.309485, 3.549029, 13.926463]]}}, "notes_on_the_results": {"warnings": ["One barrier is too near zero for this method to settle the type of alignment."]}, "run_times": ["r²SCAN+rVV10 relaxation of a free sheet in VASP, on 9×9 k-points (3 atoms): 325 s on 16 vCPUs (Intel Xeon).", "r²SCAN and HSE06 bands of a free sheet in VASP, on 18×18 k-points, 2 runs (3 to 7 atoms): 241 to 652 s each on 16 vCPUs (AMD EPYC, Intel Xeon).", "r²SCAN bands of a free sheet with spin–orbit coupling in VASP, on 36×36 k-points, 2 runs (3 to 7 atoms): 333 to 865 s each on 16 vCPUs (AMD EPYC).", "r²SCAN+rVV10 relaxation of a free sheet in VASP, on 11×11 k-points (7 atoms): 274 s on 16 vCPUs (AMD EPYC).", "r²SCAN+rVV10 search for the stack's spacing in VASP, on 4×4 k-points (37 atoms): 1,030 s on 16 vCPUs (AMD EPYC).", "r²SCAN+rVV10 relaxation of the stack in VASP, on 4×4 k-points (37 atoms): 950 s on 16 vCPUs (AMD EPYC).", "r²SCAN+rVV10 energy and dipole of the stack in VASP, on 4×4 k-points (37 atoms): 401 s on 16 vCPUs (Intel Xeon).", "r²SCAN+rVV10 energy and dipole of the stack's lower sheet in VASP, on 4×4 k-points (9 atoms): 104 s on 16 vCPUs (AMD EPYC).", "r²SCAN+rVV10 energy and dipole of the stack's upper sheet in VASP, on 4×4 k-points (28 atoms): 258 s on 16 vCPUs (Intel Xeon)."]}